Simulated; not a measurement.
{"formula": "Sr4Ce3NpN8", "space_group": "R-3m", "property": "magnetic ground state among collinear orders", "method": {"name": "r²SCAN", "program": "dft", "known_error": "On compounds of Ce, Yb and the actinides in our tests, it told rightly whether a magnet has a net moment or is an antiferromagnet in 29 of 41, and gave moments to 30 of 43 that have no magnetic order."}, "notes": ["The moments are spins alone, and a site's is that within a sphere whose radius is about 0.4 of its atom's shortest bond.", "A label such as N2 counts that element's sites, in the structure's order.", "The values with spin–orbit coupling rest on a further run, with no atom moved and the spins started along c. All the others leave it out. A small change in an actinide's spin doesn't show that the coupling matters little.", "A partly filled 5f shell has several states in r²SCAN, and a calculation can end in one that is up to 0.1 eV per atom above the lowest, with another gap and another ranking of the magnetic orders.", "The moments on neptunium are the spins alone, without the orbital moment, which opposes the spin and is usually as large or larger. The real moments on neptunium, and their order, may be quite different, or they may vanish.", "r²SCAN puts the filled 5f levels of neptunium too high and the empty ones too low, so the real gap may be much wider than r²SCAN's.", "The ground state's two gaps alone don't show whether spin–orbit coupling has inverted the bands.", "With spin–orbit coupling a gap in r²SCAN is usually too narrow, unless the bands are inverted, so it needn't be nearer the real one than the gap without."], "caution": "Some of these results are doubtful; see the notes after them.", "structure": {"cell": {"a": 7.249, "c": 17.963}, "sites": [["Sr", "3a", 0, 0, 0], ["Sr", "9e", 0.5, 0, 0], ["Ce", "9d", 0.5, 0, 0.5], ["Np", "3b", 0, 0, 0.5], ["N", "6c", 0, 0, 0.2353], ["N", "18h", 0.1638, 0.8362, 0.5688]], "relaxed_in": "r²SCAN", "starting_structure": "a calculated one from the Alexandria database"}, "values": {"magnetic_order": "ferromagnetic", "kind_of_order_is_decided_in_this_method": true, "net_moment_μB_per_formula_unit": 3.0, "magnetisation_T": 0.13, "site_moments_μB": {"Ce": 0.07, "Np": 2.59, "N2": -0.05}, "with_spin_orbit": {"sizes_of_spin_moments_μB": {"Np": 2.4}, "net_spin_moment_μB_per_formula_unit": 2.82}, "without_it_on_the_same_k_points": {"sizes_of_spin_moments_μB": {"Np": 2.59}, "net_spin_moment_μB_per_formula_unit": 3.0}, "list_of_orders": [{"order": "parallel spins", "energy_meV_per_magnetic_atom": 0}, {"order": "spins opposed in 2/3 of the Np–Np pairs at 7.25 Å and 1/3 at 7.30 Å", "energy_meV_per_magnetic_atom": 3.6}, {"order": "spins opposed in 2/3 of the Np–Np pairs at 7.25 Å and half at 7.30 Å", "energy_meV_per_magnetic_atom": 3.7}, {"order": "spins opposed in 2/3 of the Np–Np pairs at 7.25 Å and 2/3 at 7.30 Å", "energy_meV_per_magnetic_atom": 3.7}]}, "ground_state": {"method": "r²SCAN", "program": "dft", "energy_above_hull_meV_per_atom": 8}, "notes_on_the_results": {"notes": ["By their coarse meshes of k-points, the list's energies can be several meV off.", "This is the lowest state found from six collinear starts. The list's distances and energies, per Np, are from rougher runs with fewer k-points, on the structure relaxed from parallel spins. The list leaves out further states, from +5.1 up."]}}